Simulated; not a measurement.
{"material": "amorphous SiO₂/largely crystalline HfO₂ with an oxide layer of 50% Po and 50% Ta", "family": "dipole layers between amorphous silica and largely crystalline hafnia", "design": {"dopant": "Po", "codopant": "Ta", "share": 50}, "added_cations_1e14_per_cm2": {"Po": 3.63, "Ta": 3.63}, "method": "Learned potentials made this structure. NEP89 quenched the two films, and PET-MAD relaxed them, and then, with every mass set to 25 u, melted the middle of the stack at 5000 K, held it at 3200 K for 4.5 ps, cooled it to 1400 K in 9 ps and then to 100 K, and relaxed it. r²SCAN at 500 eV (PAW, Γ point, dipole correction) then relaxed it for up to 12 steps, towards 0.12 eV/Å. Atoms tagged 0 stayed where the potentials put them, and those tagged 2 moved as one body. The undoped stacks' and crystalline oxides' values were calculated beforehand in the DFT code, with the same PAW files. A threshold shift is the vacuum step of a blank, which is the same stack with a layer of HfO₂, less this stack's.", "check_against_measurements": "This method missed its check: for six elements, differences between mean shifts were 0.32 V off, where 0.25 was allowed and predicting no change gives 0.44. That supports a large change's direction, and not its size. The other quantities are unchecked. No measured shift was compared for Po.", "limits": "There is no silicon channel, gate metal or fixed charge, and the layer was put at the interface by hand. The potentials have no explicit long-range electrostatics. PET-MAD's energies favour large dipoles more than r²SCAN's do, so it probably exaggerates differences between layers. The slab's free faces can set its gap. The melt's height is fixed by an assumed volume for each oxide, which the added thickness mostly repeats.", "note": "This is one small glass. Its step scatters from glass to glass by 0.6 to 1.2 V, depending on the layer, so only the mean of many is a prediction. A state's shares are as the DFT code divides it among the atoms, and another division would give other shares.", "zero_of_the_shifts": "The blank only adds HfO₂ to HfO₂, which should shift nothing, yet its vacuum step lies 0.26 ± 0.05 V from that of the stack with no layer, for an unknown cause. So the zero of these shifts is unsure by about that much, and those from the blank were mostly more negative than the measured ones.", "threshold_shift_of_all_cells_V": {"mean": -0.796, "standard_error": 0.076, "cells": 125, "mean_from_the_stack_with_no_layer": -0.512}, "r2SCAN": {"vacuum_step_hafnia_less_silica_eV": -1.704, "slab_gap_eV": 3.382, "highest_filled_state_shares": {"O": 0.95, "Si": 0.03, "Hf": 0.0, "Po": 0.01, "Ta": 0.0}, "lowest_empty_state_shares": {"O": 0.41, "Si": 0.02, "Hf": 0.04, "Po": 0.35, "Ta": 0.18}, "threshold_shift_V": 0.014, "largest_force_left_eV_per_angstrom": 0.115, "dopants": {"Po": {"effective_coordination_number": 3.65, "oxygen_bond_angstrom": 2.069, "share_of_its_oxygens_on_Si": 0.5, "share_of_its_oxygens_on_Hf": 0.31}, "Ta": {"effective_coordination_number": 5.34, "oxygen_bond_angstrom": 1.964, "share_of_its_oxygens_on_Si": 0.26, "share_of_its_oxygens_on_Hf": 0.61}}, "Si_O_Si_bridges": 40, "oxygens_on_one_Si": 16, "O_O_bonds": 0}, "structure_from_the_learned_potentials": {"cell_angstrom": [10.5, 10.5, 30.0], "elements": "O O O O O O O O O Si O O Si Si O Si Si Si O O O O O O O Si O O O O O Si O O O O O O O O O O Si Si Si O Si O O O Si O O O Si Si O O Si Si Si O Si O Si Si O O Si O Si Si O Hf O O O O O O O Hf Hf O O O Hf Hf O Hf O O O Hf Hf O Hf O O O Hf O O O O O O Hf O O O O Hf O O Hf O Hf Hf O O O O Hf O Hf O O O O O Hf O Hf Hf O Hf Hf O Hf O Hf O O Po O Ta O O O O Po Ta O O Po Po O O Ta O O O O O O O Ta O O", "tags": "10010001001010111010110111011000110111100011001000000010111011111011000022212112122111212112221111111212121121222111112212211211122222122122212211111111111111111111111111", "positions_angstrom": [[2.101, 1.921, 10.852], [7.977, 2.748, 7.08], [0.426, 9.484, 7.662], [7.559, 5.62, 12.896], [2.584, 2.646, 5.952], [4.185, 0.449, 6.413], [9.515, 9.741, 5.475], [1.625, 5.625, 10.068], [2.039, 4.202, 7.978], [7.746, 1.691, 8.275], [0.104, 10.046, 12.269], [6.371, 1.012, 7.818], [2.534, 0.84, 9.681], [0.568, 9.525, 6.036], [6.01, 3.688, 13.444], [5.311, 5.104, 9.911], [1.398, 6.337, 11.475], [9.56, 9.828, 8.45], [6.541, 10.177, 10.437], [1.297, 8.131, 5.538], [8.463, 6.184, 10.334], [4.113, 0.587, 9.872], [8.597, 4.931, 5.838], [0.151, 5.462, 12.092], [7.502, 2.076, 9.846], [2.218, 2.123, 12.463], [0.085, 3.268, 6.45], [9.214, 3.581, 13.564], [5.508, 6.288, 10.981], [8.351, 9.051, 7.694], [9.152, 0.88, 8.28], [5.559, 10.349, 7.071], [3.689, 2.646, 12.907], [6.965, 5.175, 15.466], [2.138, 6.81, 7.714], [1.713, 10.007, 10.1], [9.666, 9.395, 9.984], [5.845, 1.631, 11.959], [1.209, 3.247, 12.992], [9.245, 4.48, 8.422], [2.243, 1.184, 8.104], [7.773, 6.522, 7.789], [0.111, 4.394, 13.306], [3.11, 2.192, 16.921], [9.147, 3.828, 6.914], [1.614, 5.299, 5.655], [5.117, 3.043, 12.238], [8.038, 7.598, 5.453], [1.598, 0.23, 5.702], [6.657, 4.666, 9.049], [1.607, 3.85, 6.46], [4.051, 5.562, 8.972], [10.165, 6.702, 6.818], [6.602, 9.758, 5.932], [7.076, 1.08, 11.055], [1.216, 6.734, 6.379], [3.042, 0.796, 16.077], [3.868, 8.789, 13.491], [5.056, 9.749, 9.863], [2.69, 1.112, 6.535], [6.402, 5.227, 13.963], [0.774, 7.797, 11.241], [0.504, 9.323, 10.896], [4.365, 8.636, 10.773], [0.669, 10.319, 13.754], [8.066, 5.465, 8.97], [4.894, 3.815, 10.852], [8.309, 0.971, 12.114], [8.619, 6.443, 6.416], [5.19, 9.317, 8.303], [2.451, 5.576, 8.726], [8.099, 9.102, 6.082], [5.62, 3.988, 22.73], [4.15, 7.488, 24.117], [2.855, 2.241, 24.492], [1.631, 6.236, 16.589], [5.297, 9.238, 24.543], [7.078, 5.72, 20.92], [9.184, 4.991, 19.178], [8.15, 3.99, 22.54], [6.858, 2.078, 20.946], [6.737, 5.738, 23.021], [1.486, 2.241, 23.018], [1.505, 2.249, 20.848], [6.911, 6.151, 18.286], [4.685, 2.66, 16.996], [1.487, 9.24, 23.015], [7.961, 4.68, 17.107], [0.048, 2.238, 24.544], [2.454, 0.49, 20.163], [8.988, 9.014, 19.766], [2.856, 9.243, 24.49], [2.854, 5.744, 24.491], [4.15, 0.488, 24.12], [7.833, 3.961, 20.278], [4.319, 4.454, 19.278], [2.919, 3.826, 20.433], [5.039, 6.082, 13.75], [2.272, 5.716, 20.957], [9.489, 5.887, 16.684], [6.849, 7.563, 19.972], [2.9, 7.49, 22.533], [1.56, 9.237, 20.885], [5.295, 5.737, 24.543], [4.292, 8.986, 16.081], [8.105, 5.741, 24.497], [6.377, 8.181, 12.674], [2.872, 7.564, 20.415], [0.37, 3.991, 22.731], [6.77, 9.518, 20.881], [0.371, 7.49, 22.73], [0.049, 9.24, 24.543], [9.401, 7.49, 24.123], [4.012, 1.886, 20.506], [2.263, 9.77, 18.431], [10.463, 7.324, 15.355], [6.224, 0.571, 15.83], [4.9, 6.018, 18.299], [4.149, 3.987, 24.121], [8.15, 0.49, 22.538], [10.264, 8.346, 17.079], [8.107, 2.242, 24.498], [8.152, 7.489, 22.539], [8.57, 0.418, 20.332], [9.913, 3.154, 17.496], [6.738, 2.24, 23.023], [4.052, 9.627, 20.259], [2.306, 3.394, 16.162], [1.341, 4.193, 19.089], [2.9, 0.49, 22.534], [5.622, 0.49, 22.731], [9.403, 0.488, 24.121], [0.372, 0.49, 22.727], [1.486, 5.741, 23.017], [0.338, 5.728, 18.189], [5.297, 2.239, 24.547], [6.738, 9.239, 23.02], [5.529, 0.607, 20.23], [5.624, 7.489, 22.73], [9.4, 3.989, 24.124], [8.106, 9.242, 24.496], [0.28, 9.014, 18.786], [2.898, 3.99, 22.536], [0.048, 5.74, 24.545], [8.355, 1.806, 14.047], [9.023, 7.561, 14.13], [4.607, 7.437, 12.301], [2.246, 1.921, 18.328], [0.54, 5.335, 14.547], [7.283, 0.772, 18.81], [6.947, 3.436, 18.523], [8.204, 7.37, 12.158], [6.374, 1.78, 17.284], [2.792, 6.476, 12.278], [7.656, 2.714, 16.231], [2.807, 5.185, 15.274], [4.358, 10.422, 14.653], [4.346, 5.51, 16.51], [0.046, 0.562, 19.26], [0.277, 2.547, 18.937], [10.071, 0.805, 14.516], [5.832, 8.473, 18.4], [2.007, 0.762, 13.384], [0.968, 8.989, 14.579], [9.322, 2.458, 20.23], [3.406, 7.461, 18.378], [4.931, 7.006, 20.275], [4.155, 9.227, 17.936], [4.875, 0.524, 18.277], [0.935, 7.207, 19.365]]}, "structure_after_r2SCAN": {"cell_angstrom": [10.5, 10.5, 30.0], "elements": "O O O O O O O O O Si O O Si Si O Si Si Si O O O O O O O Si O O O O O Si O O O O O O O O O O Si Si Si O Si O O O Si O O O Si Si O O Si Si Si O Si O Si Si O O Si O Si Si O Hf O O O O O O O Hf Hf O O O Hf Hf O Hf O O O Hf Hf O Hf O O O Hf O O O O O O Hf O O O O Hf O O Hf O Hf Hf O O O O Hf O Hf O O O O O Hf O Hf Hf O Hf Hf O Hf O Hf O O Po O Ta O O O O Po Ta O O Po Po O O Ta O O O O O O O Ta O O", "tags": "10010001001010111010110111011000110111100011001000000010111011111011000022212112122111212112221111111212121121222111112212211211122222122122212211111111111111111111111111", "positions_angstrom": [[2.16, 1.995, 10.807], [7.977, 2.748, 7.08], [0.426, 9.484, 7.662], [7.62, 5.646, 12.863], [2.584, 2.646, 5.952], [4.185, 0.449, 6.413], [9.515, 9.741, 5.475], [1.659, 5.615, 10.086], [2.039, 4.202, 7.978], [7.746, 1.691, 8.275], [0.095, 10.021, 12.275], [6.371, 1.012, 7.818], [2.556, 0.871, 9.673], [0.568, 9.525, 6.036], [6.048, 3.73, 13.444], [5.316, 5.112, 9.905], [1.438, 6.366, 11.472], [9.56, 9.828, 8.45], [6.561, 10.192, 10.435], [1.297, 8.131, 5.538], [8.466, 6.208, 10.318], [4.134, 0.606, 9.874], [8.597, 4.931, 5.838], [0.169, 5.521, 12.081], [7.506, 2.095, 9.837], [2.28, 2.164, 12.418], [0.085, 3.268, 6.45], [9.328, 3.599, 13.58], [5.527, 6.295, 10.974], [8.351, 9.051, 7.694], [9.152, 0.88, 8.28], [5.559, 10.349, 7.071], [3.76, 2.635, 12.903], [7.093, 5.213, 15.425], [2.138, 6.81, 7.714], [1.719, 10.062, 10.118], [9.671, 9.394, 9.986], [5.923, 1.648, 11.991], [1.309, 3.322, 12.934], [9.245, 4.48, 8.422], [2.243, 1.184, 8.104], [7.773, 6.522, 7.789], [0.192, 4.437, 13.285], [3.303, 2.262, 16.757], [9.147, 3.828, 6.914], [1.614, 5.299, 5.655], [5.179, 3.059, 12.237], [8.038, 7.598, 5.453], [1.598, 0.23, 5.702], [6.657, 4.666, 9.049], [1.607, 3.85, 6.46], [4.051, 5.562, 8.972], [10.165, 6.702, 6.818], [6.602, 9.758, 5.932], [7.131, 1.087, 11.05], [1.216, 6.734, 6.379], [3.224, 0.912, 15.844], [3.907, 8.845, 13.454], [5.08, 9.773, 9.853], [2.69, 1.112, 6.535], [6.475, 5.26, 13.943], [0.823, 7.819, 11.197], [0.516, 9.346, 10.889], [4.39, 8.652, 10.755], [0.75, 10.347, 13.713], [8.066, 5.465, 8.97], [4.929, 3.819, 10.855], [8.375, 0.978, 12.077], [8.619, 6.443, 6.416], [5.19, 9.317, 8.303], [2.451, 5.576, 8.726], [8.099, 9.102, 6.082], [5.904, 4.053, 22.586], [4.434, 7.554, 23.973], [3.138, 2.306, 24.348], [1.832, 6.359, 16.466], [5.581, 9.303, 24.399], [7.347, 5.777, 20.783], [9.468, 4.972, 19.057], [8.434, 4.055, 22.396], [7.126, 2.118, 20.797], [7.02, 5.803, 22.877], [1.77, 2.306, 22.873], [1.76, 2.325, 20.694], [7.181, 6.175, 18.187], [4.889, 2.693, 16.876], [1.771, 9.305, 22.871], [8.204, 4.7, 16.98], [0.332, 2.303, 24.4], [2.687, 0.558, 20.01], [9.243, 9.09, 19.642], [3.139, 9.308, 24.346], [3.138, 5.809, 24.347], [4.434, 0.553, 23.976], [8.073, 4.011, 20.141], [4.577, 4.535, 19.151], [3.173, 3.896, 20.284], [5.117, 6.137, 13.755], [2.505, 5.774, 20.804], [9.696, 5.945, 16.601], [7.093, 7.614, 19.855], [3.184, 7.555, 22.389], [1.826, 9.304, 20.744], [5.579, 5.802, 24.399], [4.573, 9.102, 15.976], [8.388, 5.806, 24.352], [6.433, 8.225, 12.638], [3.125, 7.614, 20.284], [0.654, 4.056, 22.587], [7.024, 9.586, 20.734], [0.655, 7.556, 22.586], [0.332, 9.305, 24.399], [9.685, 7.555, 23.979], [4.262, 1.949, 20.33], [2.511, 9.82, 18.281], [10.602, 7.374, 15.255], [6.43, 0.684, 15.62], [5.164, 6.079, 18.148], [4.433, 4.052, 23.977], [8.434, 0.555, 22.394], [10.41, 8.41, 16.974], [8.39, 2.307, 24.354], [8.436, 7.554, 22.394], [8.812, 0.492, 20.193], [10.153, 3.171, 17.324], [7.021, 2.305, 22.879], [4.303, 9.69, 20.086], [2.508, 3.486, 16.035], [1.614, 4.261, 18.906], [3.184, 0.555, 22.39], [5.906, 0.555, 22.586], [9.687, 0.553, 23.977], [0.655, 0.555, 22.582], [1.769, 5.806, 22.873], [0.588, 5.808, 18.072], [5.581, 2.304, 24.403], [7.022, 9.304, 22.876], [5.772, 0.668, 20.089], [5.908, 7.554, 22.585], [9.684, 4.054, 23.98], [8.39, 9.307, 24.351], [0.511, 9.09, 18.643], [3.181, 4.055, 22.392], [0.331, 5.805, 24.401], [8.47, 1.815, 14.012], [9.162, 7.61, 14.015], [4.664, 7.496, 12.293], [2.464, 1.968, 18.166], [0.688, 5.386, 14.492], [7.521, 0.825, 18.642], [7.176, 3.473, 18.378], [8.247, 7.381, 12.113], [6.584, 1.821, 17.144], [2.825, 6.504, 12.294], [7.892, 2.748, 16.085], [2.977, 5.273, 15.168], [4.54, 10.495, 14.528], [4.497, 5.554, 16.405], [0.297, 0.639, 19.117], [0.507, 2.628, 18.796], [10.166, 0.822, 14.497], [6.078, 8.465, 18.252], [2.056, 0.785, 13.28], [1.115, 9.028, 14.528], [9.566, 2.506, 20.105], [3.643, 7.493, 18.253], [5.178, 7.061, 20.145], [4.398, 9.257, 17.831], [5.134, 0.556, 18.117], [1.17, 7.289, 19.23]]}, "run_times": ["melt and quench of 2 cells with the learned potential PET-MAD, 64 runs (170 atoms): 2,126 to 9,686 s each on 4 vCPUs (AMD EPYC, Intel Xeon).", "r²SCAN relaxation, 126 runs (170 atoms): 477 to 2,727 s each on 16 vCPUs (AMD EPYC, Intel Xeon).", "HSE06 single point, 4 runs (170 atoms): 732 to 1,342 s each on 16 vCPUs (AMD EPYC, Intel Xeon)."]}